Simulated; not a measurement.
{"property": "adsorption energy", "adsorbate": "H", "adsorbate_name": "hydrogen atom", "adsorbate_formula": "H", "surface": "bare Ir(111)", "series": ["Adsorption of single atoms on bare Ir(111), changing the element", "Adsorption of H on the close-packed faces of bare metals, changing the metal"], "definition": "The energy of the slab with one adsorbate, less those of the relaxed clean slab and the free adsorbate, so that a negative one means binding. It has no zero-point, thermal or spin–orbit term.", "method": "Plane-wave PAW DFT, with a dipole correction and Gaussian smearing of 0.2 eV, extrapolated to none. r²SCAN+rVV10 relaxed the slabs at a cutoff of 570 eV with a shifted 2×2 mesh, and their energies are single points with a shifted 3×3 mesh. rev-vdW-DF2, vdW-DF2 and RPBE each relaxed the lowest structure and its references again, with no search of its own (so a looser form may be lower in it) and with the slab scaled to its own lattice, at 510 eV (570 for vdW-DF2). The free adsorbate is in a box, at Γ with 0.01 eV of smearing. The DFT code's cutoffs are the middle of a smooth edge, and its single points have its search for lower electronic states. The slab's runs have no spin, and that with the adsorbate was tested for a magnetic state.", "slab": "The slab was cut from the bulk crystal, with 4 atomic layers. The lowest 2 are held at the bulk's places. Its cell has 64 Ir, and one adsorbate on one side, which is 0.98 per nm².", "search": "The learned potential PET-MAD with D3 and another learned potential proposed poses from 128 starts and 8 further moves. DFT took a few steps in 5 trials, and went on to relax 4. The search didn't look for reactions with the surface or for sites beneath it, which may lie lower. Starts were put in contact, so a barrier may lie between the gas and a structure here.", "known_errors": "Against 21 measured energies of atoms, CH₃, CO and NO on late transition metals, most at a higher coverage than ours, r²SCAN+rVV10 failed our check. It missed them by 0.55 eV on average (23% of their mean), always binding too strongly, and changes between like cases by 0.14 eV (38%). The other methods' errors in the energies were 20% in rev-vdW-DF2, 8% in vdW-DF2 and 8% in RPBE. For CO and NO alone r²SCAN+rVV10's error was 51%, and it put CO on another site on 4 of 5 metals where it is measured on top. Against the RPA on its own structures, on Cu, Ru, Mo and TiN, r²SCAN+rVV10 bound molecules more strongly by 0.42 eV on average (44%, in 38 cases), and atoms and radicals by 0.45 eV (12%, in 17). rev-vdW-DF2 did so by 21% and 13%. In 70 random cases, two searches that were at least as thorough as this one differed by over 0.05 eV in five (by up to 1.2 eV, or about 50%), and in a sixth only one of them found a minimum with the molecule whole. So a lower structure is missed in a few per cent or more. In 25 cases, 1.3 to 2 times the area moved the energy by 0.02 eV on average (1%), and 0.19 at most. On ten metallic faces two more held layers moved CO's and O's energies by 0.06 eV on average (2%), and by 0.13 at most. ", "adsorption_energy_eV": {"r²SCAN+rVV10": -2.87, "rev-vdW-DF2": -2.86, "vdW-DF2": -2.71, "RPBE": -2.61}, "in_r²SCAN+rVV10": {"geometry": {"about": "A bond here is a distance within 0.4 Å of the sum of two covalent radii, or 0.3 Å with H.", "binding": "It is bonded to 1 Ir of the surface.", "bonds_to_the_surface": {"adsorbate H to surface Ir": {"ang": [1.59], "bond_index_ICOBI": [0.62]}}, "height_of_its_lowest_H_over_the_outermost_Ir_ang": 1.67, "largest_move_in_the_slab_but_for_H_ang": {"Ir": 0.08}, "shortest_distance_to_its_periodic_images_ang": 10.84}, "parts_of_the_energy_eV": {"straining_the_slab": 0.05, "joining_the_two_in_those_shapes": -2.92}, "rVV10's_term_within_the_whole_eV": -0.04, "bader_charges_e": {"net_on_the_adsorbate's_atoms": -0.06, "at_its_closest_bonds_before_and_after": {"surface Ir": [-0.07, -0.02]}}, "work_function_clean_and_covered_eV": [5.63, 5.61], "d_band_centre_of_the_clean_site_from_the_fermi_level_eV": {"Ir": -2.32}, "moments_muB": {"free_adsorbate": 1.0, "clean_slab": 0.0, "slab_with_the_adsorbate": 0.0, "of_which_on_the_adsorbate_by_hirshfeld": 0.0}, "vibrations": {"about": "Harmonic and unscaled. The slab is fixed. Modes against the surface are rough, and those under 100 cm⁻¹ aren't listed.", "adsorbed_per_cm": [2192, 395, 394], "change_of_zero_point_energy_on_adsorption_eV": 0.18}, "other_relaxed_structures": [{"binding": "It is bonded to 3 Ir of the surface, in a hollow with no atom of the next layer beneath it.", "closest_bonds": ["adsorbate H to surface Ir, 1.87 Å", "adsorbate H to surface Ir, 1.89 Å"], "energy_from_the_same_zero_eV": -2.82}, {"binding": "It is bonded to 3 Ir of the surface, in a hollow with an atom of the next layer beneath it.", "closest_bonds": ["adsorbate H to surface Ir, 1.85 Å", "adsorbate H to surface Ir, 1.90 Å"], "energy_from_the_same_zero_eV": -2.78}], "structure": {"about": "In Å, from the slab's nearest atom, with z along the outward normal.", "cell_ang": [[10.844, 0.0, 0.0], [-5.422, 9.391, 0.0], [0.0, 0.0, 24.0]], "adsorbate": ["H -0.01 0.01 1.59"], "nearest_atoms_of_the_slab": ["Ir 0.00 0.00 0.00", "Ir -1.36 2.36 -0.08", "Ir -2.72 0.00 -0.08", "Ir 1.36 2.36 -0.09", "Ir -1.36 -2.35 -0.09", "Ir 2.72 0.00 -0.08", "Ir 1.36 -2.36 -0.08", "Ir -1.35 0.78 -2.24", "Ir 1.35 0.78 -2.25", "Ir 0.00 -1.56 -2.25"]}}, "as_the_other_functionals_relaxed_it": {"rev-vdW-DF2": {"lattice_longer_by_percent": 0.6, "bond_from_its_H_to_Ir_ang": 1.6}, "vdW-DF2": {"lattice_longer_by_percent": 4.0, "bond_from_its_H_to_Ir_ang": 1.61}, "RPBE": {"lattice_longer_by_percent": 1.4, "bond_from_its_H_to_Ir_ang": 1.6}}, "orbital_levels_from_the_vacuum_eV": {"about": "An empty level within 1.2 eV of the vacuum is left out.", "r²SCAN+rVV10": {"free_adsorbate": {"highest_filled": -7.98}}}, "runs_below": "They are those on the slab with its adsorbate, and any that ran out of memory. The references' had like inputs, and are left out with their warnings. The first steps were stopped after six on purpose, which the DFT code can call a failure.", "run_times": ["relaxations with a learned potential, and not DFT (65 atoms): 5 s on one shared H100.", "search for poses with the learned potential PET-MAD-S 1.6.0 and D3 (65 atoms): 257 s on 16 vCPUs (AMD EPYC).", "r²SCAN+rVV10 first steps from several poses in the DFT code, 2 runs (65 atoms): 189 to 518 s each on 8 vCPUs (AMD EPYC).", "r²SCAN+rVV10 relaxation, 2 runs (65 atoms): 140 to 176 s each on 8 vCPUs (AMD EPYC).", "r²SCAN+rVV10 forces at displaced structures, for vibrations, in the DFT code (65 atoms): 390 s on 8 vCPUs (AMD EPYC).", "r²SCAN+rVV10 single point (65 atoms): 909 s on 16 vCPUs (AMD EPYC).", "r²SCAN+rVV10 single point, 2 runs (65 atoms): 409 to 412 s each on 8 vCPUs (AMD EPYC).", "rev-vdW-DF2 relaxation (65 atoms): 104 s on 8 vCPUs (AMD EPYC).", "rev-vdW-DF2 single point (65 atoms): 113 s on 8 vCPUs (AMD EPYC).", "vdW-DF2 relaxation (65 atoms): 140 s on 8 vCPUs (AMD EPYC).", "vdW-DF2 single point (65 atoms): 127 s on 8 vCPUs (AMD EPYC).", "RPBE relaxation (65 atoms): 79 s on 8 vCPUs (AMD EPYC).", "RPBE single point (65 atoms): 123 s on 8 vCPUs (Intel Xeon)."]}